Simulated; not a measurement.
{"formula": "Cd2(C4O4)(OH)2", "space_group": "Pbca", "property": "refractive index and optical absorption", "method": {"name": "r²SCAN+rVV10 by independent particles, moved to HSE06's gap, without excitons, local fields, phonons or spin–orbit coupling", "program": "dft", "known_error": "In our tests on 54 crystals with direct gaps over 1.2 eV, it missed the refractive index measured below the gap by 3% on average, while Abbe numbers were about a quarter too high, and absorption near the edge was often only half the measured."}, "notes": ["Local fields, which are strong in a molecule or a molecular ion, would lower the index most along its bonds, and can halve the birefringence, though they hardly changed a carbonate's.", "The onsets share the error of HSE06's gap. In our tests on 150 semiconductors to which it gave 1 to 4 eV, HSE06 missed the measured gap by 0.3 eV on average, and was up to about 1 eV too narrow in ionic ones.", "The remaining notes are on the crystal's structure and ground state.", "The gap of an oxide of Zn, Cd, In or tetravalent Sn in r²SCAN+rVV10 is often half the real one."], "values": {"refractive_index_at_long_wavelengths": 1.86, "electronic_permittivity": 3.45, "refractive_index_at_589_nm": 1.91, "refractive_index_at_589_nm_by_polarisation": {"along a": 1.94, "along b": 2.03, "along c": 1.76}, "birefringence_at_long_wavelengths": 0.24, "birefringence_at_589_nm": 0.275, "abbe_number": 21, "onset_of_direct_absorption_at_1_per_μm_eV": 4.12, "onset_above_band_gap_eV": 0.58, "onset_of_direct_absorption_at_10_per_μm_eV": 4.53, "direct_absorption_at_589_nm_per_μm": 0, "efficiency_of_an_ideal_solar_cell_0.5_μm_thick_by_direct_absorption_percent": 0.0}, "structure": {"cell": {"a": 5.797, "b": 15.785, "c": 6.858}, "sites": [["Cd", "8c", 0.0314, 0.1913, 0.1005], ["H", "8c", 0.2037, 0.6795, 0.7291], ["C", "8c", 0.0853, 0.0492, 0.4326], ["C", "8c", 0.1325, 0.541, 0.9603], ["O", "8c", 0.152, 0.7317, 0.6674], ["O", "8c", 0.1891, 0.1092, 0.3503], ["O", "8c", 0.2084, 0.0898, 0.9087]], "relaxed_in": "r²SCAN+rVV10", "starting_structure": "a measured one from the Crystallography Open Database"}, "ground_state": {"method": "r²SCAN+rVV10", "program": "dft", "energy_above_hull_meV_per_atom": 245, "magnetic_order": "none"}, "notes_on_the_results": {"notes": ["Every transition is moved up by 1.23 eV, which makes the least direct gap 3.70 eV, as in HSE06. The band gap in HSE06 is 3.54 eV, and without phonons nothing is absorbed between the two.", "The transition across r²SCAN+rVV10's least direct gap, at Γ, is forbidden or nearly so: its Kane energy 2|p|²/m is under 0.01 eV. The first transition at that point whose mean Kane energy is 1 eV or more lies 0.94 eV higher.", "Direct absorption that is under 1 per μm, but can still matter in a thick piece, begins at the least direct gap of 3.70 eV.", "Some polarisation reaches 1 per μm at 4.04 eV, and at 4.26 eV all of them do, a spread of 0.23 eV. By axis, it is first reached at 4.26 eV along a, 4.04 eV along b and 4.13 eV along c.", "Up to 11 eV, the mean ε₂, smoothed by 0.1 eV, has peaks of 8.7 at 5.3 eV and 2.3 at 8.4 eV."]}, "run_times": {"this_property": ["HSE06 single point with band energies (56 atoms, 18 k-points, bands at 7 k-points): 35 s on 32 vCPUs (AMD EPYC).", "r²SCAN+rVV10 single point with independent-particle optics (56 atoms, 24 k-points, 333 bands, k·p interpolation between the k-points): 68 s on 16 vCPUs (AMD EPYC).", "r²SCAN+rVV10 single point with independent-particle optics (56 atoms, 24 k-points, 1 k-point for the optics, 75 empty bands): 32 s on 16 vCPUs (AMD EPYC).", "Together these used 45 vCPU-minutes."]}}